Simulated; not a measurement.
{"formula": "Y3CuO", "space_group": "Cmcm", "property": "phonon-limited electrical resistivity", "method": {"name": "An attempt at harmonic phonons and their coupling to the electrons by linear response in r²SCAN, without spin–orbit coupling, and then at the Boltzmann equation, whose result our own script scales to the converged plasma energy", "program": "dft", "known_error": "In our tests it gave 0.35 to 1.6 times the measured resistivities of 37 compounds, and typically 0.85 times."}, "notes": ["The DFT code relaxed the crystal again in r²SCAN, where its volume is the same. Linear response gave its harmonic phonons and their coupling to the electrons, on a mesh that stands for a supercell 12 Å wide. The electrons' smearing of 0.4 eV, with which the phonons were calculated, can hide a weak charge-density wave. For the sums over the Fermi surface, the phonons and their coupling were interpolated onto a much denser mesh.", "By Drude's formula, the resistivity is scaled from the plasma energy on the Fermi surface's mesh to the converged one. The mean free path isn't scaled, and its change with the mesh isn't given. With an eighth of the points on the mesh for the Fermi surface, the resistivity comes out within 1%, and the wire's differs by under 1%. The full mesh's density of states is within 3% of the converged one. The phonons' own mesh wasn't refined. At q = (0, 0, 0.5), q = (0, 1, 0), q = (0.5, 0.5, 0) and q = (0.5, 0.5, 0.5) in the reciprocal axes of the cell that is given, where a distortion would double the primitive cell, the phonons are merely interpolated, so an instability there could be missed."], "caution": "Some of these results are doubtful; see the notes after them.", "structure": {"cell": {"a": 3.594, "b": 12.058, "c": 9.406}, "sites": [["Y", "4c", 0, 0.0663, 0.25], ["Y", "8f", 0, 0.3713, 0.0639], ["Cu", "4c", 0, 0.751, 0.25], ["O", "4a", 0, 0, 0]], "relaxed_in": "r²SCAN", "starting_structure": "a calculated one from the Alexandria database"}, "values": {"resistivity_300K_microohm_cm": null}, "ground_state": {"method": "r²SCAN", "program": "dft", "energy_above_hull_meV_per_atom": 40, "magnetic_order": "ferromagnetic", "kind_of_order_is_decided_in_this_method": false}, "notes_on_the_results": {"notes": ["No value is given. The ground state has moments, which a run in PBEsol didn't keep, and this calculation is of the crystal without them.", "The run's numbers follow all the same. They may be far off.", "By the Boltzmann equation, phonons give a perfect crystal 89.7 μΩ cm at 300 K, as the inverse of its mean conductivity. It is 67.6 along a, 222 along b and 70.6 along c.", "Carriers, in r²SCAN: a plasma energy of 2.51 eV, 0.82 states per eV per atom at the Fermi level, and a root mean square speed of 0.24 × 10⁶ m/s. The plasma energy is a root mean square over directions. It is 2.89 along a, 1.63 along b and 2.80 along c. The density of states is averaged over much less than 0.1 eV, and a mean over that range differs from it.", "Scattering: λ = 0.51, and λ_tr = 0.51 with each collision counted by how much it turns the current. Half of λ_tr comes from phonons under 15.2 meV. The lifetime, by Drude's formula, is 8.69 fs.", "In μΩ cm, the resistivity is 1207 λ_tr over the square of the plasma energy in eV, times 0.96 for how fully 300 K excites the phonons, and times 0.95 for the rest: the current favours the states that scatter least, and the bands change within kT of the Fermi level. With only the temperature and the phonons' excitation changed, as in Ziman's formula, it rises by 0.360% per K at 300 K, and falls to 14.9 μΩ cm at 77 K, where that formula errs high. Half of the resistivity at 77 K comes from phonons under 13.2 meV.", "The mean free path, weighted by the current, is 2.62 nm. That is so short that a real crystal's resistivity would begin to saturate, below this value. A square wire 8 nm wide along a, the best of three directions at right angles, would have 82.1 μΩ cm, if its walls scatter every electron diffusely. Wires in other directions may differ: in our two tests on cubic metals, they gave up to 7% more in NiAl, and about twice as much in ReO₃.", "The remaining notes are on the crystal's structure and ground state.", "The magnetic order is undecided, since the lowest states are too close to rank with confidence. DFT often gives a metal weak moments that the real one lacks, so this one's may not be real."]}, "run_times": {"this_property": ["r²SCAN single point, 2 runs (10 atoms): 8 s (81 k-points) and 25 s (432 k-points) on 4 vCPUs (AMD EPYC).", "r²SCAN relaxation (10 atoms, 180 k-points, 3 steps): 8 s on 16 vCPUs (AMD EPYC).", "r²SCAN DFPT electron–phonon coupling with its ground state, Boltzmann resistivity and Eliashberg equations (10 atoms, 270 k-points, 10-point q-mesh, 5,120-point fine k- and q-mesh): 69 min on 60 vCPUs (Intel Xeon).", "Together these used 69 vCPU-hours."]}}